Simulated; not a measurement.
{"formula": "Cr2O5", "space_group": "Pmmn", "property": "magnetic ground state among collinear orders", "method": {"name": "r²SCAN+U+rVV10 (U = 1 eV on Cr)", "program": "dft", "known_error": "On oxides and halides with a U in our tests, it told rightly whether a magnet has a net moment or is an antiferromagnet in 158 of 184, missed measured ordered moments by 0.3 μB on average, and gave an order to 10 of 11 that really have none. Its competing phases and elements may have used any of our builds. Put on one zero, their energies agreed within 0.13 meV per atom in nine of ten, but about one magnetic run in fifty ended in another state."}, "notes": ["The moments are spins alone, and a site's is that within a sphere whose radius is about 0.4 of its atom's shortest bond.", "A label such as O2 counts that element's sites, in the structure's order.", "In our tests on oxides, the gap in r²SCAN with a U missed measured ones by 0.5 eV on average, and was about as often too wide as too narrow."], "caution": "Some of these results are doubtful; see the notes after them.", "values": {"magnetic_order": "antiferromagnetic", "kind_of_order_is_decided_in_this_method": true, "net_moment_μB_per_formula_unit": 0.0, "site_moments_μB": {"Cr": [0.74, -0.74], "O2": [0.14, -0.14]}, "list_of_orders": [{"order": "spins opposed in none of the Cr–Cr pairs at 2.96 Å, all at 3.28 Å, none at 3.62 Å, all at 4.45 Å and all at 7.42 Å", "energy_meV_per_magnetic_atom": -70}, {"order": "the ground state's order (spins opposed in none of the Cr–Cr pairs at 2.96 Å, all at 3.28 Å, none at 3.62 Å, none at 4.45 Å and all at 7.42 Å)", "energy_meV_per_magnetic_atom": -70}, {"order": "spins opposed in all of the Cr–Cr pairs at 2.96 Å, all at 3.28 Å, none at 3.62 Å, none at 4.45 Å and all at 7.42 Å", "energy_meV_per_magnetic_atom": -61}, {"order": "spins opposed in all of the Cr–Cr pairs at 2.96 Å, all at 3.28 Å, none at 3.62 Å, all at 4.45 Å and all at 7.42 Å", "energy_meV_per_magnetic_atom": -61}, {"order": "spins opposed in half of the Cr–Cr pairs at 2.96 Å, all at 3.28 Å, all at 3.62 Å, half at 4.45 Å and all at 7.42 Å", "energy_meV_per_magnetic_atom": -49}, {"order": "parallel spins", "energy_meV_per_magnetic_atom": 0}]}, "structure": {"origin_choice": 2, "cell": {"a": 3.588, "b": 10.803, "c": 4.56}, "sites": [["Cr", "4e", 0.25, 0.0971, 0.1209], ["O", "2a", 0.25, 0.25, 0.9892], ["O", "4e", 0.25, 0.1013, 0.4597], ["O", "4e", 0.25, 0.5693, 0.9887]], "relaxed_in": "r²SCAN+U+rVV10 (U = 1 eV on Cr)", "starting_structure": "a calculated one from the Alexandria database"}, "ground_state": {"method": "r²SCAN+U+rVV10", "program": "dft", "energy_above_hull_meV_per_atom": 111}, "notes_on_the_results": {"notes": ["By their coarse meshes of k-points, the list's energies can be several meV off.", "Only estimates put some other structures of this formula higher, so one may still be lower. They rest on stored DFT results in the DFT code's r²SCAN+U, shifted by a fit to the scale of the DFT code's r²SCAN+U+rVV10. Only the shift depends on structures that a learned potential relaxed.", "Spins are parallel out to 2.97 Å, and opposed in all of the Cr–Cr pairs at 3.30 Å and in none at 3.59 Å. The spins form (010) layers 2.1 to 3.3 Å apart, two up and two down. The pairs that O bridges at over 140° are Cr–O–Cr at 3.30 Å (140°), all opposed; and Cr–O–Cr at 3.59 Å (144°), all parallel.", "This is the lowest state found from 28 collinear starts. The list's distances and energies, per Cr, are from rougher runs with fewer k-points, on the structure relaxed from parallel spins. With the two compared states relaxed and with the full k-points, this state lies 78 meV per Cr below parallel spins. The list leaves out further states, from −49 up.", "The electrons with a U may settle in several states, and this is the lowest that a search found in this cell."]}}